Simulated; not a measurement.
{"formula": "MoO2Cl2·H2O", "space_group": "Pmn2_1", "property": "Seebeck coefficient against doping and temperature", "of": {"carriers": "holes"}, "method": {"name": "Boltzmann equation at a constant relaxation time, on HSE06's bands with spin–orbit coupling, as our own script fitted them to its levels and r²SCAN's", "program": "The DFT code and BoltzTraP2 26.3.1", "known_error": "In our only tests with gaps over 1 eV in r²SCAN, on three oxides and TiCoSb, whose gaps reach 2.2 eV, it fell short of all 14 measured coefficients, typically by a third. Our checks add no k-points between the lines that a note describes, so a value can occasionally be off by several times what they show, above all where many bands cross near an edge, as in a supercell."}, "notes": ["Each mass is that of one parabolic band with as many holes and the same conductivity or Seebeck coefficient.", "The values without an axis are for grains of all orientations side by side.", "While one sign of carrier conducts, the coefficient depends on how the relaxation time changes with energy, and not on its length. The second set of values has scattering in proportion to the density of states, which in doped crystals missed measurements by more, nearly always falling short, and sometimes had the wrong sign.", "Doping only moves the Fermi level in the static crystal's bands, which is crude at 10²¹ per cm³. Phonon drag and polarons are left out, and whether the crystal can be so doped or so heated isn't calculated.", "The remaining notes are on the crystal's structure and ground state.", "The gap in r²SCAN+rVV10 is typically 20 to 30% too narrow, by our tests."], "caution": "Some of these results are doubtful; see the notes after them.", "values": {"net_doping_per_cm3": [1e+18, 1e+19, 1e+20, 1e+21], "seebeck_coefficient_microvolt_per_K": {"300 K": [771, 573, 377, 194], "600 K": [847, 648, 450, 253], "900 K": [880, 682, 483, 285]}, "seebeck_coefficient_with_scattering_by_density_of_states_microvolt_per_K": {"300 K": [665, 467, 274, 117], "600 K": [790, 592, 395, 207], "900 K": [849, 651, 453, 259]}, "seebeck_coefficient_by_axis_microvolt_per_K": {"a": {"300 K": [778, 580, 382, 191], "600 K": [840, 642, 444, 246], "900 K": [873, 675, 476, 278]}, "b": {"300 K": [790, 592, 397, 218], "600 K": [862, 663, 465, 267], "900 K": [887, 689, 490, 291]}, "c": {"300 K": [746, 548, 352, 170], "600 K": [832, 634, 436, 241], "900 K": [876, 677, 479, 282]}}, "conductivity_over_relaxation_time_1e18_per_ohm_m_s": {"300 K": [0.007, 0.07, 0.7, 6.5], "600 K": [0.005, 0.05, 0.5, 4.8], "900 K": [0.0039, 0.039, 0.39, 3.7]}, "conductivity_over_relaxation_time_by_axis_1e18_per_ohm_m_s": {"a": {"300 K": [0.006, 0.06, 0.6, 5.7], "600 K": [0.0042, 0.042, 0.42, 4.0], "900 K": [0.0032, 0.032, 0.32, 3.0]}, "b": {"300 K": [0.0076, 0.076, 0.75, 7.3], "600 K": [0.0063, 0.063, 0.63, 6.1], "900 K": [0.0051, 0.051, 0.51, 5.0]}, "c": {"300 K": [0.0076, 0.075, 0.74, 6.4], "600 K": [0.0045, 0.045, 0.45, 4.2], "900 K": [0.0034, 0.034, 0.33, 3.2]}}, "fermi_level_below_the_valence_band_top_eV": {"300 K": [-0.16, -0.1, -0.04, 0.03], "600 K": [-0.39, -0.27, -0.15, -0.03], "900 K": [-0.64, -0.46, -0.28, -0.1]}, "conductivity_mass_in_electron_masses": {"300 K": [4.0, 4.0, 4.0, 4.4], "600 K": [5.6, 5.6, 5.7, 5.9], "900 K": [7.3, 7.3, 7.3, 7.5]}, "seebeck_mass_in_electron_masses": {"300 K": [8.6, 8.6, 8.7, 9.2], "600 K": [7.7, 7.7, 7.7, 7.5], "900 K": [6.6, 6.6, 6.6, 6.5]}, "highest_power_factor_over_relaxation_time_1e10_W_per_m_K2_s": {"300 K": 24, "600 K": 31, "900 K": 30}, "doping_at_that_power_factor_per_cm3": {"300 K": 1e+21, "600 K": 1e+21, "900 K": 1e+21}, "seebeck_coefficient_at_that_power_factor_microvolt_per_K": {"300 K": 194, "600 K": 253, "900 K": 285}, "gap_of_these_bands_eV": 3.46}, "structure": {"cell": {"a": 9.088, "b": 3.864, "c": 6.831}, "sites": [["Mo", "2a", 0, 0.1929, 0], ["O", "2a", 0, 0.2403, 0.2435], ["O", "2a", 0, 0.2476, 0.6676], ["O", "2a", 0, 0.7458, 0.9695], ["H", "4b", 0.0858, 0.3271, 0.5963], ["Cl", "4b", 0.2504, 0.2696, 0.9376]], "relaxed_in": "r²SCAN+rVV10", "starting_structure": "a calculated one from the Materials Project"}, "ground_state": {"method": "r²SCAN+rVV10", "program": "dft", "energy_above_hull_meV_per_atom": 0, "magnetic_order": "none"}, "notes_on_the_results": {"notes": ["The bands are r²SCAN's, corrected by a fit to HSE06's own levels at 41 k-points. Near the edges the fit misses a point that is left out of it by about 7 meV, on average.", "The bands have a gap of 3.46 eV, against a gap of 2.63 eV in r²SCAN with spin–orbit coupling.", "Within 0.3 eV of their top, the valence bands have maxima at Γ (one valley), at the zone-boundary point k = (0.5, 0.5, 0.5) (one valley, 0.01 eV lower), at the zone-boundary point k = (0.5, 0.5, 0.5) (one valley, 0.03 eV lower), at the zone-boundary point k = (0.5, 0, 0) (one valley, 0.06 eV lower) and further off at other points. Here k is in the reciprocal axes of the conventional cell. Valleys with a barrier of under 15 meV between them count as one. Where two bands cross, the interpolation can make the crossing look like a valley.", "The sums count the calculated bands' states within 1.2 eV of the band edges, with BoltzTraP2's limit on the Fermi function's argument (fd._FD_XMAX) set to 60. For the second set, our script finds the mean squared velocity at each energy in bins of 0.005 meV, on up to eight randomly shifted k-meshes.", "BoltzTraP2 interpolated the bands from 378 k-points that symmetry leaves distinct, and misses further points near the edges by about 1 meV. The crystal's lattice planes lie up to 9.1 Å apart, so each k-point near a band edge was put on a line of 12 across the zone, at right angles to those planes. As a check, the sums were repeated with lines of half as many, and with a Fourier series that is smoother from one line to the next, each time with other random shifts. That changes the given tables of Seebeck coefficients and conductivities by 3% or less, with a coefficient's size taken as at least 86 μV/K and at most 500.", "The highest power factor is sought among the dopings of 10¹⁷ to 10²¹ per cm³ that give the coefficient the carriers' own sign, and leave the Fermi level within 0.5 eV of the gap. At 300, 600 and 900 K it is still rising at one of those limits."]}, "run_times": {"this_property": ["r²SCAN single point, 2 runs (16 atoms): 9 s (40 k-points) and 20 s (168 k-points) on 4 vCPUs (AMD EPYC).", "r²SCAN single point with band energies (16 atoms, 40 k-points, bands at 74 k-points): 10 s on 16 vCPUs (AMD EPYC).", "r²SCAN single point with band energies (16 atoms, 40 k-points, bands at 38 k-points): 20 s on 4 vCPUs (AMD EPYC).", "r²SCAN+SOC single point with band energies, 5 runs (16 atoms, 40 k-points): from 9 s (bands at 9 k-points) to 29 s (bands at 75 k-points) on 16 vCPUs, summing to 91 s.", "Gaussian-process model of a hybrid's correction to the bands, 3 runs: 1 to 2 s each on 4 vCPUs (AMD EPYC), summing to 5 s.", "HSE06+SOC single point with band energies, 2 runs (16 atoms, 20 k-points, light settings): 2.2 min (bands at 14 k-points) and 2.5 min (bands at 18 k-points) on 16 vCPUs (AMD EPYC).", "r²SCAN+SOC single point with band energies, 2 runs (16 atoms, 40 k-points, bands at 116 k-points): 44 to 95 s each on 16 vCPUs (Intel Xeon).", "BoltzTraP2, band interpolation and Boltzmann transport, 3 runs (16 atoms, 30 bands): from 29 s (198 irreducible k-points) to 36 s (378 irreducible k-points) on 4 vCPUs (AMD EPYC), summing to 95 s.", "BoltzTraP2, band interpolation and search for valleys (16 atoms, 30 bands, 152 irreducible k-points): 3 s on 4 vCPUs (AMD EPYC).", "Together these used 2.5 vCPU-hours."]}}